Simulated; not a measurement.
{"formula": "Ba2DyNbO6", "space_group": "Fm-3m", "property": "dielectric response", "method": {"name": "r²SCAN perturbation theory, at 0 K", "program": "our DFT code", "known_error": "In our tests against measurements, in r²SCAN, electronic permittivities under 5, in transition metals' compounds, were typically 10% off (4 crystals); in oxides with 4f in the core, three electronic ones were within 7%."}, "notes": ["The indices and the reflectance, at normal incidence, hold well below the gap and above the vibrations, and the polarisability is by Clausius and Mossotti's relation.", "Tensors have x along a and y in the plane of a and b, and a Born tensor is that of the atom at its site's listed position, with a row for each direction of the field.", "The listed frequencies are harmonic, at Γ and transverse, with each degenerate set given once, and a negative one is imaginary. Stability away from Γ wasn't calculated.", "The remaining notes are on the crystal's structure and ground state.", "Dy is calculated as trivalent, with its 4f electrons held in the core, so their moment and levels are left out. Its PAW file is pslibrary's, regenerated with an added f projector that was set by agreement with VASP.", "The gap in r²SCAN is usually too narrow, but the 4f levels that are left out, above all Pr's and Tb's, can really lie inside a wide gap, and make the real one narrower still."], "caution": "Some of these results are doubtful; see the notes after them.", "structure": {"cell": {"a": 8.461}, "sites": [["Ba", "8c", 0.25, 0.25, 0.25], ["Dy", "4a", 0, 0, 0], ["Nb", "4b", 0.5, 0.5, 0.5], ["O", "24e", 0.2642, 0, 0]], "relaxed_in": "r²SCAN", "starting_structure": "a calculated one from the Materials Project"}, "values": {"static_permittivity": null, "electronic_permittivity": 4.45, "ionic_permittivity": null, "refractive_index": 2.11, "principal_refractive_indices": [2.109, 2.109, 2.109], "birefringence": 0.0, "reflectance_below_the_gap": 0.127, "electronic_polarisability_Å3_per_formula_unit": 19.3, "static_permittivity_tensor": null, "electronic_permittivity_tensor": [[4.45, 0, 0], [0, 4.45, 0], [0, 0, 4.45]], "born_charges_e": [{"site": "Ba", "mean": 2.72}, {"site": "Dy", "mean": 4.87}, {"site": "Nb", "mean": 6.82}, {"site": "O", "mean": -2.86, "tensor": [[-4.69, 0, 0], [0, -1.94, 0], [0, 0, -1.94]]}], "infrared_active_frequencies_cm-1": [87, 165, 291, 518], "permittivity_that_each_adds": null, "other_optical_frequencies_cm-1": [-80, 93, 174, 373, 557, 813], "highest_polar_longitudinal_frequency_cm-1": 702}, "ground_state": {"method": "r²SCAN", "program": "our DFT code", "energy_above_hull_meV_per_atom": 0, "magnetic_order_without_4f_moments": "none"}, "notes_on_the_results": {"notes": ["The static permittivity is too unsure to count as a result. A vibration at Γ is imaginary, at 80i cm⁻¹, so in r²SCAN the crystal would distort, unless zero-point motion or heat holds it. The ions' response holds only at a minimum. Moving the atoms along the vibration at 80i cm⁻¹ would lower the space group to I4/m, R-3 or C2/m, or further, depending on how its components are combined. As calculated, the static permittivity would be 58.2.", "The lowest optical vibration's kinetic energy is 100% O, and the highest one's 100% O.", "The structure's symmetry forbids piezoelectricity."]}, "run_times": {"this_property": ["Our DFT code, r²SCAN DFPT Γ-point phonons, permittivity and Born charges with their ground state (10 atoms, 4×4×4 k-mesh, 4×4×4 k-mesh for the field's response in a reduced basis, 8×8×8 k-mesh for the sum of the electric susceptibility): 4.0 min on 4 vCPUs (Intel Xeon)."]}}